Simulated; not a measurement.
{"formula": "Na4Cd3PuO8", "space_group": "R-3m", "property": "effective masses", "method": {"name": "r²SCAN without spin–orbit coupling or phonons, as the bare bands' conductivity masses, averaged over each edge's carriers at 300 K", "program": "The DFT code and BoltzTraP2 26.3.1"}, "notes": ["A carrier's mass is the harmonic mean over directions.", "The distance to the next band is the least at one k-point, among the states within 0.1 eV of the edge.", "A density-of-states mass is that of one band with both spins which would hold as many carriers.", "The moments are held in their order, which a real crystal may have lost at 300 K. Another order, even of nearly the same energy, can halve or double a heavy mass.", "Values are capped at 50 mₑ. A heavier mass is only rough, and the interpolation's noise can make it far too light.", "The calculated cell is nearly 4 copies of a smaller one. That folds the bands, so the next band can be the same one, brought from another wavevector.", "In reality an actinide's 5f bands are much changed by spin–orbit coupling and by correlation, which are left out, so the figures for any edge that is made of them are only a rough guide.", "The remaining notes are on the crystal's structure and ground state.", "A partly filled 5f shell has several states in r²SCAN, and a calculation can end in one that is up to 0.1 eV per atom above the lowest, with another gap and another ranking of the magnetic orders.", "r²SCAN puts the filled 5f levels of plutonium too high and the empty ones too low, so the real gap may be much wider than r²SCAN's, as it was by 1.5 to 2 eV in our tests of three dioxides.", "With spin–orbit coupling a gap in r²SCAN is usually too narrow, so it needn't be nearer the real one than the gap without.", "r²SCAN can choose the wrong magnetic order, or give one to a crystal that really has none."], "caution": "Some of these results are doubtful; see the notes after them.", "values": {"electron_mass_mₑ": 8.3, "electron_masses_by_direction_mₑ": {"in the ab plane": 6.3, "along c": 22}, "electron_density_of_states_mass_mₑ": 6.5, "effective_density_of_conduction_states_at_300_K_per_cm3": 4.2e+20, "distance_to_the_next_conduction_band_of_its_spin_eV": 0.0, "distance_to_the_conduction_bottom_of_the_other_spin_eV": 0.7, "hole_mass_mₑ": 8.4, "hole_masses_by_direction_mₑ": {"in the ab plane": 5.6, "along c": "over 50"}, "hole_density_of_states_mass_mₑ": 12, "effective_density_of_valence_states_at_300_K_per_cm3": 1e+21, "distance_to_the_next_valence_band_of_its_spin_eV": 0.54, "distance_to_the_valence_top_of_the_other_spin_eV": 0.46}, "structure": {"cell": {"a": 6.685, "c": 16.325}, "sites": [["Na", "3a", 0, 0, 0], ["Na", "9e", 0.5, 0, 0], ["Cd", "9d", 0.5, 0, 0.5], ["Pu", "3b", 0, 0, 0.5], ["O", "6c", 0, 0, 0.234], ["O", "18h", 0.1461, 0.8539, 0.5758]], "relaxed_in": "r²SCAN", "starting_structure": "a calculated one from the Alexandria database"}, "ground_state": {"method": "r²SCAN", "program": "dft", "energy_above_hull_meV_per_atom": 56, "magnetic_order": "ferromagnetic", "kind_of_order_is_decided_in_this_method": false}, "notes_on_the_results": {"notes": ["Spin–orbit coupling, which is left out, takes much of r²SCAN's gap, so the real masses may be far from these, and even several times lighter.", "Two bands of one spin meet at the conduction bottom, to within 5 meV.", "Holes: 5.61 mₑ in the ab plane and 400 along c, with a harmonic mean of 8.36. Their density-of-states mass, that of one band with both spins which would hold as many carriers as all their valleys do, is 12.0 mₑ. At the edge's own wavevector, the next band of its spin lies 0.75 eV lower. Among the states within 0.1 eV of the edge, that vertical distance falls to about 0.54 eV. The other spin's edge lies about 0.46 eV lower.", "The gap of these bands, 0.77 eV, is well under HSE06's, 2.02, so their edges may be other states than the real ones, or have other shapes.", "The remaining notes are on the crystal's structure and ground state.", "The ground state's moments on plutonium are the spins alone, without the orbital moments that spin–orbit coupling brings. The real moments on plutonium, and their order, may be quite different, or they may vanish.", "The magnetic order is undecided, since the lowest states are too close to rank with confidence."], "on_the_method": {"known_error": "We have no test on magnets or on bands as narrow as its electrons' and holes', whose masses depend strongly on the functional, and whose real carriers often hop as small polarons."}}, "run_times": {"this_property": ["r²SCAN single point with band energies, 5 runs (16 atoms, 6×6×6 k-mesh, spin-polarised): from 14 s (bands at 1 k-point) to 96 s (bands at 320 k-points) on 16 vCPUs, summing to 4.2 min.", "BoltzTraP2, band interpolation and Boltzmann transport (16 atoms, 5 bands, 181 irreducible k-points): 3 s on 4 vCPUs (AMD EPYC).", "Together these used 67 vCPU-minutes."]}}